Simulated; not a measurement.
{"formula": "NbFe2Ir", "space_group": "P4/mmm", "property": "electric field gradients and quadrupole couplings", "method": {"name": "r²SCAN", "program": "dft", "known_error": "These runs use the DFT code's usual PAW data, as the ground state did."}, "notes": ["The gradients are for atoms at rest. Vzz is the tensor's principal value of largest size. A coupling is the size of eQVzz/h, for the isotope's tabulated quadrupole moment Q (Stone, IAEA, INDC(NDS)-0833, 2021).", "Spin–orbit coupling is left out, which can move the gradients at and beside Ir. In our tests it moved some heavy elements' by next to nothing, and Bi's in Bi₂Se₃ by over half.", "The gradients are those of the magnetic state, whose order, uneven filling of the orbitals or slight distortion can give a site a gradient or an asymmetry that the structure's symmetry forbids. Where it makes a site's atoms differ, the largest is given. An NQR line leaves out the hyperfine field of that order, which would split it.", "The remaining notes are on the crystal's structure and ground state.", "r²SCAN puts the magnetic metals Cr, Fe and Co too low in energy beside many of their compounds, so one that has been made can seem unstable, most of all where that element is among its competing phases.", "r²SCAN can give a metal moments that are too large, or that the real one lacks, and can choose the wrong order."], "caution": "Some of these results are doubtful; see the notes after them.", "values": {"sites": {"Nb": {"Vzz_1e21_V_per_m2": 0.62, "asymmetry": 0.0, "isotope": "93Nb", "quadrupole_coupling_size_MHz": 4.8, "highest_NQR_line_MHz": 0.8}, "Fe": {"Vzz_1e21_V_per_m2": 4.91, "asymmetry": 0.19}, "Ir": {"Vzz_1e21_V_per_m2": 4.86, "asymmetry": 0.0, "Vzz_axis": "along c", "isotope": "191Ir", "quadrupole_coupling_size_MHz": 96.0, "highest_NQR_line_MHz": 48.0}}}, "structure": {"cell": {"a": 3.871, "c": 3.663}, "sites": [["Nb", "1a", 0, 0, 0], ["Fe", "2e", 0, 0.5, 0.5], ["Ir", "1c", 0.5, 0.5, 0]], "relaxed_in": "r²SCAN", "starting_structure": "a calculated one from the Alexandria database"}, "ground_state": {"method": "r²SCAN", "program": "dft", "energy_above_hull_meV_per_atom": 121, "magnetic_order": "antiferromagnetic"}, "notes_on_the_results": {"notes": ["By Löwdin's projections in the DFT code, Ir's d orbitals hold 7.99 electrons, and dxy + dx²−y² − (dxz + dyz)/2 − dz² is −0.04, with z along the axis of Vzz. These counts move charge from anions to cations, so they compare only between sites with like neighbours, and to about 0.03 electron. A positive imbalance makes Vzz more positive, but uneven p orbitals, which aren't counted, often outweigh it.", "The gradient at Ir is less sure than the known error says.", "At Nb and Fe, a coarser mesh of k-points may change the gradient by up to a quarter, or by 0.04 × 10²¹ V/m² where it is small."]}, "run_times": {"this_property": ["r²SCAN single point with electric field gradients (4 atoms, 18,000 k-points, spin-polarised): 78 s on 16 vCPUs (Intel Xeon).", "r²SCAN single point with electric field gradients on a coarser k-mesh as a check (4 atoms, 7,128 k-points, spin-polarised): 2.8 min on 4 vCPUs (Intel Xeon).", "r²SCAN single point (4 atoms, 3,744 k-points, spin-polarised): 42 s on 16 vCPUs (AMD EPYC).", "Together these used 43 vCPU-minutes."]}}